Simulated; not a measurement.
{"formula": "RbAg2OsBr8", "space_group": "P-1", "property": "orbital make-up of the electronic states", "method": {"name": "r²SCAN+rVV10, with Löwdin's projections of the states", "program": "our DFT code", "known_error": "In our tests on 61 crystals, our DFT code and VASP agreed within 0.05 eV on a centre and 1 point on a share nine times in ten, but another choice of orbitals often changes a share by 10 to 60% of itself, and typically moves a centre by 0.1 eV, or by 0.3 for an early metal's d and 0.7 for a metal's p."}, "notes": ["Our DFT code projects the states on free atoms' orbitals, made orthogonal by Löwdin's method, and our own script averages over energy, so counts and shares are approximate.", "A shell's centre is the mean energy of the middle 80% of its filled states, over all its element's atoms, and its marks are the means around their 10% and 90% points. Its count includes its share of the bonds, so a formally empty shell has one too.", "Energies are from the Fermi level, and states are counted down to −12 eV, or −17 for Rb 4p and Br 4p. A shell may have gaps between its marks, so its centre is a mean and needn't be a level. Weight in a distant band can pull a mark far out, and the centre too.", "Densities of states are of both spins, and are converged to about 5%, except beside narrow peaks and in dips. Those at the Fermi level are averaged over about 0.1 eV, so beside a steep edge they take in its tail.", "The empty d shell of Rb isn't projected on, though those of Ca, Sr and Ba are. So the other atoms' figures take in part of that weight, and can read up to about a fifth higher than they would beside one of those three.", "The rest of the states lies in shells that aren't named, such as most elements' outer s, or in no orbital, as between the atoms. Most metals' empty p shells aren't projected on, so their neighbours' counts and shares take in part of that weight.", "These states are calculated without spin–orbit coupling, which would split Br 4p, Os 5d and Rb 4p.", "The remaining notes are on the crystal's structure and ground state.", "Without a U, r²SCAN+rVV10 can turn an insulating oxide or halide with moments into a metal.", "The magnetic orders were compared without spin–orbit coupling, which is strong on Os, and can change which is lowest.", "r²SCAN+rVV10 can give a metal moments that are too large, or that the real one lacks, and can choose the wrong order."], "caution": "The crystal's structure or ground state is in some doubt; see the notes after the results.", "values": {"filled_shells": {"Rb 4p": {"electrons_per_atom": 6.0, "centre_eV": -10.21, "lower_mark_eV": -10.3, "upper_mark_eV": -10.2}, "Ag 4d": {"electrons_per_atom": 9.8, "centre_eV": -2.81, "lower_mark_eV": -4.0, "upper_mark_eV": -1.2}, "Os 5d": {"electrons_per_atom": 6.2, "centre_eV": -3.55, "lower_mark_eV": -5.2, "upper_mark_eV": -0.7}, "Br 4p": {"electrons_per_atom": 5.4, "centre_eV": -2.72, "lower_mark_eV": -4.9, "upper_mark_eV": -1.0}}, "states_at_the_fermi_level_per_eV_per_atom": 0.33, "mean_states_per_eV_per_atom_in_ranges_from_the_fermi_level": {"−1.5 to 0 eV": 0.85, "−0.3 to 0 eV": 0.4, "0 to 0.3 eV": 0.28, "0 to 1.5 eV": 0.17}, "shares_at_the_fermi_level_percent": {"Br 4p": 58, "Os 5d": 23, "Ag 4d": 17, "the rest": 2}, "states_at_the_fermi_level_per_eV_per_atom_of_its_element": {"Ag 4d": 0.33, "Os 5d": 0.93, "Br 4p": 0.29}}, "structure": {"cell": {"a": 6.653, "b": 6.626, "c": 8.204, "alpha": 75.41, "beta": 85.27, "gamma": 86.97}, "sites": [["Rb", "1a", 0, 0, 0], ["Ag", "2i", 0.478, 0.4932, 0.7716], ["Os", "1g", 0, 0.5, 0.5], ["Br", "2i", 0.0221, 0.5452, 0.7901], ["Br", "2i", 0.1792, 0.826, 0.3877], ["Br", "2i", 0.3254, 0.295, 0.5285], ["Br", "2i", 0.4928, 0.211, 0.0649]], "relaxed_in": "r²SCAN+rVV10", "starting_structure": "a calculated one from the Alexandria database"}, "ground_state": {"method": "r²SCAN+rVV10", "program": "our DFT code", "energy_above_hull_meV_per_atom": 42, "magnetic_order": "antiferromagnetic"}, "notes_on_the_results": {"notes": ["Within 1.5 eV of the Fermi level the density of states, per eV and atom and averaged over about 0.1 eV, is highest (1.75) at −1.35 eV. Within 1.5 eV of the Fermi level it is lowest (0.000) at +1.20 eV.", "The remaining notes are on the crystal's structure and ground state.", "The crystal's relaxation moved far from the starting structure.", "Spin–orbit coupling takes the ground state's density of states at the Fermi level from 0.33 to 0.40 per eV per atom."]}, "run_times": {"this_property": ["Our DFT code, r²SCAN+rVV10 single point with density of states (24 atoms, 80 k-points, 504-point k-mesh for the density of states, spin-polarised): 8.6 min on 16 vCPUs (Intel Xeon)."]}}